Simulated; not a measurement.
{"series": "X–H + H′₂ → X–H′ + HH′ (X is the site's own atom), at the dangling bond that H111 leaves in a stack of SiO₂ on Si(001) (model 3), and in stacks of the same bonding, by the channel's share of Ge", "what_changes": "the channel's share of Ge", "about": "These values are gathered from the members' own records, and the series may have further members that aren't given here. A pair of members is compared in the methods that have both. The methods disagree on it if two put it in opposite orders, each by more than any stated margin, and it's otherwise too close to tell if one is within that margin. Signs are counted likewise. A percentage is null where the mean size is within the margin. Agreement between methods doesn't show that they're right.", "quantities": [{"quantity": "the barrier from the start, in eV", "methods_and_checks": [{"for": ["0%: a dangling bond on Si, backed by two Si and one O, with Si"], "about": "Plane-wave PAW DFT, with waves that fade out about a cutoff of 510 eV and end at 561, the one k-point (¼, ¼, ¼) and 0.01 eV of Gaussian smearing. A learned potential proposed each route, and r²SCAN and HSE06 each relaxed its ends and its elastic band, unless a member's note says otherwise. The other hybrids are single points on HSE06's path, and the other functionals on r²SCAN's. Each member has its own lowest route, so the partner atoms can differ, as well as what the series changes. A route has a start and an end. Each is this route's own local minimum, with the reactants or the products side by side, and their lowest form can lie well under it. Against 10 measured activation energies of H₂'s reaction with dangling bonds and of the H's loss, with zero-point terms, HSE06 was 0.35 eV off on average (16% of their size). That missed our marks, but beat predicting no change between like cases. The others' mean misses were: HISS 0.36 eV (17%), r²SCAN 0.39 eV (18%). At the Si and Ge of a channel, its barriers counted from H₂ in the gas were on average 0.33 eV too low (21%), and its energies to free an H atom 0.48 eV too high (18%). Some of the measured barriers count from H₂ dissolved in the oxide, which could move that first error by 0.1 eV (6%) either way. Those are all in Si, SiGe, SiC or SiO₂, and no other material's, passivant's or step's energy was checked. On SiO₂ on Si(001) (model 3): The disorder of so small a cell leaves a built-in field of about 0.5 V/nm in the film, in HSE06, which shifts its levels with depth."}, {"for": ["25%: a dangling bond on Si, backed by two Si and one O, with Si₀.₇₅Ge₀.₂₅"], "about": "Plane-wave PAW DFT, with waves that fade out about a cutoff of 510 eV and end at 561, the one k-point (¼, ¼, ¼) and 0.01 eV of Gaussian smearing. A learned potential proposed each route, and r²SCAN and HSE06 each relaxed its ends and its elastic band, unless a member's note says otherwise. The other hybrids are single points on HSE06's path, and the other functionals on r²SCAN's. Each member has its own lowest route, so the partner atoms can differ, as well as what the series changes. A route has a start and an end. Each is this route's own local minimum, with the reactants or the products side by side, and their lowest form can lie well under it. Against 10 measured activation energies of H₂'s reaction with dangling bonds and of the H's loss, with zero-point terms, HSE06 was 0.35 eV off on average (16% of their size). That missed our marks, but beat predicting no change between like cases. The others' mean misses were: HISS 0.36 eV (17%), r²SCAN 0.39 eV (18%). At the Si and Ge of a channel, its barriers counted from H₂ in the gas were on average 0.33 eV too low (21%), and its energies to free an H atom 0.48 eV too high (18%). Some of the measured barriers count from H₂ dissolved in the oxide, which could move that first error by 0.1 eV (6%) either way. Those are all in Si, SiGe, SiC or SiO₂, and no other material's, passivant's or step's energy was checked. On SiO₂ on strained Si₀.₇₅Ge₀.₂₅(001): The disorder of so small a cell leaves a built-in field of about 0.5 V/nm in the film, in HSE06, which shifts its levels with depth. The alloy's order has two planes of pure Si and two of half Ge in turn, which a trend with depth will follow. The three planes beside interface 2 have no Ge."}, {"for": ["50%: a dangling bond on Si, backed by one Ge, one O and one Si, with Si₀.₅Ge₀.₅"], "about": "Plane-wave PAW DFT, with waves that fade out about a cutoff of 510 eV and end at 561, the one k-point (¼, ¼, ¼) and 0.01 eV of Gaussian smearing. A learned potential proposed each route, and r²SCAN and HSE06 each relaxed its ends and its elastic band, unless a member's note says otherwise. The other hybrids are single points on HSE06's path, and the other functionals on r²SCAN's. Each member has its own lowest route, so the partner atoms can differ, as well as what the series changes. A route has a start and an end. Each is this route's own local minimum, with the reactants or the products side by side, and their lowest form can lie well under it. Against 10 measured activation energies of H₂'s reaction with dangling bonds and of the H's loss, with zero-point terms, HSE06 was 0.35 eV off on average (16% of their size). That missed our marks, but beat predicting no change between like cases. The others' mean misses were: HISS 0.36 eV (17%), r²SCAN 0.39 eV (18%). At the Si and Ge of a channel, its barriers counted from H₂ in the gas were on average 0.33 eV too low (21%), and its energies to free an H atom 0.48 eV too high (18%). Some of the measured barriers count from H₂ dissolved in the oxide, which could move that first error by 0.1 eV (6%) either way. Those are all in Si, SiGe, SiC or SiO₂, and no other material's, passivant's or step's energy was checked. On SiO₂ on strained Si₀.₅Ge₀.₅(001): The disorder of so small a cell leaves a built-in field of about 0.5 V/nm in the film, in HSE06, which shifts its levels with depth."}], "members": [{"member": "0%: a dangling bond on Si, backed by two Si and one O, with Si", "note": "In r²SCAN another route's end, with the products placed otherwise, lies 0.20 eV under this one's, so the barrier from there is that much higher.", "HSE06": 1.44, "HISS": 1.65, "r²SCAN": 1.46, "r²SCAN+rVV10": 1.46, "RPBE": 1.33}, {"member": "25%: a dangling bond on Si, backed by two Si and one O, with Si₀.₇₅Ge₀.₂₅", "note": "In r²SCAN another route's end, with the products placed otherwise, lies 0.21 eV under this one's, so the barrier from there is that much higher.", "HSE06": 1.45, "HISS": 1.66, "r²SCAN": 1.48, "r²SCAN+rVV10": 1.47, "RPBE": 1.34}, {"member": "50%: a dangling bond on Si, backed by one Ge, one O and one Si, with Si₀.₅Ge₀.₅", "note": "In r²SCAN another route's start, with the reactants placed otherwise, lies 0.37 eV under this one's, so the barrier from there is that much higher. In r²SCAN another route's end, with the products placed otherwise, lies 0.20 eV under this one's, so the barrier from there is that much higher.", "HSE06": 1.57, "HISS": 1.77, "r²SCAN": 1.59, "r²SCAN+rVV10": 1.58, "RPBE": 1.48}], "agreement": {"margin": 0.05, "all methods": {"on_each_member's_sign": {"agree": 3, "disagree": 0}, "on_each_pair's_order": {"agree": 2, "disagree": 0, "too_close_to_tell": 1}}, "HISS against HSE06": {"on_each_member's_sign": {"agree": 3, "disagree": 0}, "on_each_pair's_order": {"agree": 2, "disagree": 0, "too_close_to_tell": 1}, "mean_difference": 0.207, "mean_absolute_difference_as_percent_of_the_mean_size": 13.9, "mean_absolute_difference_in_changes_between_members_as_percent_of_their_mean_size": 7.7}, "r²SCAN against HSE06": {"on_each_member's_sign": {"agree": 3, "disagree": 0}, "on_each_pair's_order": {"agree": 2, "disagree": 0, "too_close_to_tell": 1}, "mean_difference": 0.0233, "mean_absolute_difference_as_percent_of_the_mean_size": 1.6, "mean_absolute_difference_in_changes_between_members_as_percent_of_their_mean_size": 7.7}, "r²SCAN+rVV10 against HSE06": {"on_each_member's_sign": {"agree": 3, "disagree": 0}, "on_each_pair's_order": {"agree": 2, "disagree": 0, "too_close_to_tell": 1}, "mean_difference": 0.0167, "mean_absolute_difference_as_percent_of_the_mean_size": 1.1, "mean_absolute_difference_in_changes_between_members_as_percent_of_their_mean_size": 7.7}, "RPBE against HSE06": {"on_each_member's_sign": {"agree": 3, "disagree": 0}, "on_each_pair's_order": {"agree": 2, "disagree": 0, "too_close_to_tell": 1}, "mean_difference": -0.103, "mean_absolute_difference_as_percent_of_the_mean_size": 7.0, "mean_absolute_difference_in_changes_between_members_as_percent_of_their_mean_size": 15.4}}}, {"quantity": "the reverse barrier, in eV", "methods_and_checks": [{"for": ["0%: a dangling bond on Si, backed by two Si and one O, with Si"], "about": "Plane-wave PAW DFT, with waves that fade out about a cutoff of 510 eV and end at 561, the one k-point (¼, ¼, ¼) and 0.01 eV of Gaussian smearing. A learned potential proposed each route, and r²SCAN and HSE06 each relaxed its ends and its elastic band, unless a member's note says otherwise. The other hybrids are single points on HSE06's path, and the other functionals on r²SCAN's. Each member has its own lowest route, so the partner atoms can differ, as well as what the series changes. A route has a start and an end. Each is this route's own local minimum, with the reactants or the products side by side, and their lowest form can lie well under it. Against 10 measured activation energies of H₂'s reaction with dangling bonds and of the H's loss, with zero-point terms, HSE06 was 0.35 eV off on average (16% of their size). That missed our marks, but beat predicting no change between like cases. The others' mean misses were: HISS 0.36 eV (17%), r²SCAN 0.39 eV (18%). At the Si and Ge of a channel, its barriers counted from H₂ in the gas were on average 0.33 eV too low (21%), and its energies to free an H atom 0.48 eV too high (18%). Some of the measured barriers count from H₂ dissolved in the oxide, which could move that first error by 0.1 eV (6%) either way. Those are all in Si, SiGe, SiC or SiO₂, and no other material's, passivant's or step's energy was checked. On SiO₂ on Si(001) (model 3): The disorder of so small a cell leaves a built-in field of about 0.5 V/nm in the film, in HSE06, which shifts its levels with depth."}, {"for": ["25%: a dangling bond on Si, backed by two Si and one O, with Si₀.₇₅Ge₀.₂₅"], "about": "Plane-wave PAW DFT, with waves that fade out about a cutoff of 510 eV and end at 561, the one k-point (¼, ¼, ¼) and 0.01 eV of Gaussian smearing. A learned potential proposed each route, and r²SCAN and HSE06 each relaxed its ends and its elastic band, unless a member's note says otherwise. The other hybrids are single points on HSE06's path, and the other functionals on r²SCAN's. Each member has its own lowest route, so the partner atoms can differ, as well as what the series changes. A route has a start and an end. Each is this route's own local minimum, with the reactants or the products side by side, and their lowest form can lie well under it. Against 10 measured activation energies of H₂'s reaction with dangling bonds and of the H's loss, with zero-point terms, HSE06 was 0.35 eV off on average (16% of their size). That missed our marks, but beat predicting no change between like cases. The others' mean misses were: HISS 0.36 eV (17%), r²SCAN 0.39 eV (18%). At the Si and Ge of a channel, its barriers counted from H₂ in the gas were on average 0.33 eV too low (21%), and its energies to free an H atom 0.48 eV too high (18%). Some of the measured barriers count from H₂ dissolved in the oxide, which could move that first error by 0.1 eV (6%) either way. Those are all in Si, SiGe, SiC or SiO₂, and no other material's, passivant's or step's energy was checked. On SiO₂ on strained Si₀.₇₅Ge₀.₂₅(001): The disorder of so small a cell leaves a built-in field of about 0.5 V/nm in the film, in HSE06, which shifts its levels with depth. The alloy's order has two planes of pure Si and two of half Ge in turn, which a trend with depth will follow. The three planes beside interface 2 have no Ge."}, {"for": ["50%: a dangling bond on Si, backed by one Ge, one O and one Si, with Si₀.₅Ge₀.₅"], "about": "Plane-wave PAW DFT, with waves that fade out about a cutoff of 510 eV and end at 561, the one k-point (¼, ¼, ¼) and 0.01 eV of Gaussian smearing. A learned potential proposed each route, and r²SCAN and HSE06 each relaxed its ends and its elastic band, unless a member's note says otherwise. The other hybrids are single points on HSE06's path, and the other functionals on r²SCAN's. Each member has its own lowest route, so the partner atoms can differ, as well as what the series changes. A route has a start and an end. Each is this route's own local minimum, with the reactants or the products side by side, and their lowest form can lie well under it. Against 10 measured activation energies of H₂'s reaction with dangling bonds and of the H's loss, with zero-point terms, HSE06 was 0.35 eV off on average (16% of their size). That missed our marks, but beat predicting no change between like cases. The others' mean misses were: HISS 0.36 eV (17%), r²SCAN 0.39 eV (18%). At the Si and Ge of a channel, its barriers counted from H₂ in the gas were on average 0.33 eV too low (21%), and its energies to free an H atom 0.48 eV too high (18%). Some of the measured barriers count from H₂ dissolved in the oxide, which could move that first error by 0.1 eV (6%) either way. Those are all in Si, SiGe, SiC or SiO₂, and no other material's, passivant's or step's energy was checked. On SiO₂ on strained Si₀.₅Ge₀.₅(001): The disorder of so small a cell leaves a built-in field of about 0.5 V/nm in the film, in HSE06, which shifts its levels with depth."}], "members": [{"member": "0%: a dangling bond on Si, backed by two Si and one O, with Si", "note": "In r²SCAN another route's end, with the products placed otherwise, lies 0.20 eV under this one's, so the barrier from there is that much higher.", "HSE06": 1.41, "HISS": 1.54, "r²SCAN": 1.34, "r²SCAN+rVV10": 1.33, "RPBE": 1.34}, {"member": "25%: a dangling bond on Si, backed by two Si and one O, with Si₀.₇₅Ge₀.₂₅", "note": "In r²SCAN another route's end, with the products placed otherwise, lies 0.21 eV under this one's, so the barrier from there is that much higher.", "HSE06": 1.41, "HISS": 1.54, "r²SCAN": 1.34, "r²SCAN+rVV10": 1.33, "RPBE": 1.34}, {"member": "50%: a dangling bond on Si, backed by one Ge, one O and one Si, with Si₀.₅Ge₀.₅", "note": "In r²SCAN another route's start, with the reactants placed otherwise, lies 0.37 eV under this one's, so the barrier from there is that much higher. In r²SCAN another route's end, with the products placed otherwise, lies 0.20 eV under this one's, so the barrier from there is that much higher.", "HSE06": 1.47, "HISS": 1.6, "r²SCAN": 1.39, "r²SCAN+rVV10": 1.38, "RPBE": 1.39}], "agreement": {"margin": 0.05, "all methods": {"on_each_member's_sign": {"agree": 3, "disagree": 0}, "on_each_pair's_order": {"agree": 0, "disagree": 0, "too_close_to_tell": 3}}, "HISS against HSE06": {"on_each_member's_sign": {"agree": 3, "disagree": 0}, "on_each_pair's_order": {"agree": 2, "disagree": 0, "too_close_to_tell": 1}, "mean_difference": 0.13, "mean_absolute_difference_as_percent_of_the_mean_size": 9.1, "mean_absolute_difference_in_changes_between_members_as_percent_of_their_mean_size": null}, "r²SCAN against HSE06": {"on_each_member's_sign": {"agree": 3, "disagree": 0}, "on_each_pair's_order": {"agree": 0, "disagree": 0, "too_close_to_tell": 3}, "mean_difference": -0.0733, "mean_absolute_difference_as_percent_of_the_mean_size": 5.1, "mean_absolute_difference_in_changes_between_members_as_percent_of_their_mean_size": null}, "r²SCAN+rVV10 against HSE06": {"on_each_member's_sign": {"agree": 3, "disagree": 0}, "on_each_pair's_order": {"agree": 0, "disagree": 0, "too_close_to_tell": 3}, "mean_difference": -0.0833, "mean_absolute_difference_as_percent_of_the_mean_size": 5.8, "mean_absolute_difference_in_changes_between_members_as_percent_of_their_mean_size": null}, "RPBE against HSE06": {"on_each_member's_sign": {"agree": 3, "disagree": 0}, "on_each_pair's_order": {"agree": 0, "disagree": 0, "too_close_to_tell": 3}, "mean_difference": -0.0733, "mean_absolute_difference_as_percent_of_the_mean_size": 5.1, "mean_absolute_difference_in_changes_between_members_as_percent_of_their_mean_size": null}}}, {"quantity": "the reaction energy, in eV", "methods_and_checks": [{"for": ["0%: a dangling bond on Si, backed by two Si and one O, with Si"], "about": "Plane-wave PAW DFT, with waves that fade out about a cutoff of 510 eV and end at 561, the one k-point (¼, ¼, ¼) and 0.01 eV of Gaussian smearing. A learned potential proposed each route, and r²SCAN and HSE06 each relaxed its ends and its elastic band, unless a member's note says otherwise. The other hybrids are single points on HSE06's path, and the other functionals on r²SCAN's. Each member has its own lowest route, so the partner atoms can differ, as well as what the series changes. A route has a start and an end. Each is this route's own local minimum, with the reactants or the products side by side, and their lowest form can lie well under it. Against 10 measured activation energies of H₂'s reaction with dangling bonds and of the H's loss, with zero-point terms, HSE06 was 0.35 eV off on average (16% of their size). That missed our marks, but beat predicting no change between like cases. The others' mean misses were: HISS 0.36 eV (17%), r²SCAN 0.39 eV (18%). At the Si and Ge of a channel, its barriers counted from H₂ in the gas were on average 0.33 eV too low (21%), and its energies to free an H atom 0.48 eV too high (18%). Some of the measured barriers count from H₂ dissolved in the oxide, which could move that first error by 0.1 eV (6%) either way. Those are all in Si, SiGe, SiC or SiO₂, and no other material's, passivant's or step's energy was checked. On SiO₂ on Si(001) (model 3): The disorder of so small a cell leaves a built-in field of about 0.5 V/nm in the film, in HSE06, which shifts its levels with depth."}, {"for": ["25%: a dangling bond on Si, backed by two Si and one O, with Si₀.₇₅Ge₀.₂₅"], "about": "Plane-wave PAW DFT, with waves that fade out about a cutoff of 510 eV and end at 561, the one k-point (¼, ¼, ¼) and 0.01 eV of Gaussian smearing. A learned potential proposed each route, and r²SCAN and HSE06 each relaxed its ends and its elastic band, unless a member's note says otherwise. The other hybrids are single points on HSE06's path, and the other functionals on r²SCAN's. Each member has its own lowest route, so the partner atoms can differ, as well as what the series changes. A route has a start and an end. Each is this route's own local minimum, with the reactants or the products side by side, and their lowest form can lie well under it. Against 10 measured activation energies of H₂'s reaction with dangling bonds and of the H's loss, with zero-point terms, HSE06 was 0.35 eV off on average (16% of their size). That missed our marks, but beat predicting no change between like cases. The others' mean misses were: HISS 0.36 eV (17%), r²SCAN 0.39 eV (18%). At the Si and Ge of a channel, its barriers counted from H₂ in the gas were on average 0.33 eV too low (21%), and its energies to free an H atom 0.48 eV too high (18%). Some of the measured barriers count from H₂ dissolved in the oxide, which could move that first error by 0.1 eV (6%) either way. Those are all in Si, SiGe, SiC or SiO₂, and no other material's, passivant's or step's energy was checked. On SiO₂ on strained Si₀.₇₅Ge₀.₂₅(001): The disorder of so small a cell leaves a built-in field of about 0.5 V/nm in the film, in HSE06, which shifts its levels with depth. The alloy's order has two planes of pure Si and two of half Ge in turn, which a trend with depth will follow. The three planes beside interface 2 have no Ge."}, {"for": ["50%: a dangling bond on Si, backed by one Ge, one O and one Si, with Si₀.₅Ge₀.₅"], "about": "Plane-wave PAW DFT, with waves that fade out about a cutoff of 510 eV and end at 561, the one k-point (¼, ¼, ¼) and 0.01 eV of Gaussian smearing. A learned potential proposed each route, and r²SCAN and HSE06 each relaxed its ends and its elastic band, unless a member's note says otherwise. The other hybrids are single points on HSE06's path, and the other functionals on r²SCAN's. Each member has its own lowest route, so the partner atoms can differ, as well as what the series changes. A route has a start and an end. Each is this route's own local minimum, with the reactants or the products side by side, and their lowest form can lie well under it. Against 10 measured activation energies of H₂'s reaction with dangling bonds and of the H's loss, with zero-point terms, HSE06 was 0.35 eV off on average (16% of their size). That missed our marks, but beat predicting no change between like cases. The others' mean misses were: HISS 0.36 eV (17%), r²SCAN 0.39 eV (18%). At the Si and Ge of a channel, its barriers counted from H₂ in the gas were on average 0.33 eV too low (21%), and its energies to free an H atom 0.48 eV too high (18%). Some of the measured barriers count from H₂ dissolved in the oxide, which could move that first error by 0.1 eV (6%) either way. Those are all in Si, SiGe, SiC or SiO₂, and no other material's, passivant's or step's energy was checked. On SiO₂ on strained Si₀.₅Ge₀.₅(001): The disorder of so small a cell leaves a built-in field of about 0.5 V/nm in the film, in HSE06, which shifts its levels with depth."}], "members": [{"member": "0%: a dangling bond on Si, backed by two Si and one O, with Si", "note": "In r²SCAN another route's end, with the products placed otherwise, lies 0.20 eV under this one's, so the barrier from there is that much higher.", "HSE06": 0.03, "HISS": 0.11, "r²SCAN": 0.13, "r²SCAN+rVV10": 0.13, "RPBE": -0.01}, {"member": "25%: a dangling bond on Si, backed by two Si and one O, with Si₀.₇₅Ge₀.₂₅", "note": "In r²SCAN another route's end, with the products placed otherwise, lies 0.21 eV under this one's, so the barrier from there is that much higher.", "HSE06": 0.04, "HISS": 0.12, "r²SCAN": 0.14, "r²SCAN+rVV10": 0.14, "RPBE": 0.0}, {"member": "50%: a dangling bond on Si, backed by one Ge, one O and one Si, with Si₀.₅Ge₀.₅", "note": "In r²SCAN another route's start, with the reactants placed otherwise, lies 0.37 eV under this one's, so the barrier from there is that much higher. In r²SCAN another route's end, with the products placed otherwise, lies 0.20 eV under this one's, so the barrier from there is that much higher.", "HSE06": 0.11, "HISS": 0.18, "r²SCAN": 0.2, "r²SCAN+rVV10": 0.2, "RPBE": 0.08}], "agreement": {"margin": 0.05, "all methods": {"on_each_member's_sign": {"agree": 1, "disagree": 0, "too_close_to_tell": 2}, "on_each_pair's_order": {"agree": 2, "disagree": 0, "too_close_to_tell": 1}}, "HISS against HSE06": {"on_each_member's_sign": {"agree": 1, "disagree": 0, "too_close_to_tell": 2}, "on_each_pair's_order": {"agree": 2, "disagree": 0, "too_close_to_tell": 1}, "mean_difference": 0.0767, "mean_absolute_difference_as_percent_of_the_mean_size": 127.8, "mean_absolute_difference_in_changes_between_members_as_percent_of_their_mean_size": 12.5}, "r²SCAN against HSE06": {"on_each_member's_sign": {"agree": 1, "disagree": 0, "too_close_to_tell": 2}, "on_each_pair's_order": {"agree": 2, "disagree": 0, "too_close_to_tell": 1}, "mean_difference": 0.0967, "mean_absolute_difference_as_percent_of_the_mean_size": 161.1, "mean_absolute_difference_in_changes_between_members_as_percent_of_their_mean_size": 12.5}, "r²SCAN+rVV10 against HSE06": {"on_each_member's_sign": {"agree": 1, "disagree": 0, "too_close_to_tell": 2}, "on_each_pair's_order": {"agree": 2, "disagree": 0, "too_close_to_tell": 1}, "mean_difference": 0.0967, "mean_absolute_difference_as_percent_of_the_mean_size": 161.1, "mean_absolute_difference_in_changes_between_members_as_percent_of_their_mean_size": 12.5}, "RPBE against HSE06": {"on_each_member's_sign": {"agree": 1, "disagree": 0, "too_close_to_tell": 2}, "on_each_pair's_order": {"agree": 2, "disagree": 0, "too_close_to_tell": 1}, "mean_difference": -0.0367, "mean_absolute_difference_as_percent_of_the_mean_size": 61.1, "mean_absolute_difference_in_changes_between_members_as_percent_of_their_mean_size": 12.5}}}, {"quantity": "the top's height over the separated reactants, with the site neutral, any molecule in the gas and any carrier at the band edge of the material that each member names, in eV", "methods_and_checks": [{"for": ["0%: a dangling bond on Si, backed by two Si and one O, with Si"], "about": "Plane-wave PAW DFT, with waves that fade out about a cutoff of 510 eV and end at 561, the one k-point (¼, ¼, ¼) and 0.01 eV of Gaussian smearing. A learned potential proposed each route, and r²SCAN and HSE06 each relaxed its ends and its elastic band, unless a member's note says otherwise. The other hybrids are single points on HSE06's path, and the other functionals on r²SCAN's. Each member has its own lowest route, so the partner atoms can differ, as well as what the series changes. A route has a start and an end. Each is this route's own local minimum, with the reactants or the products side by side, and their lowest form can lie well under it. Against 10 measured activation energies of H₂'s reaction with dangling bonds and of the H's loss, with zero-point terms, HSE06 was 0.35 eV off on average (16% of their size). That missed our marks, but beat predicting no change between like cases. The others' mean misses were: HISS 0.36 eV (17%), r²SCAN 0.39 eV (18%). At the Si and Ge of a channel, its barriers counted from H₂ in the gas were on average 0.33 eV too low (21%), and its energies to free an H atom 0.48 eV too high (18%). Some of the measured barriers count from H₂ dissolved in the oxide, which could move that first error by 0.1 eV (6%) either way. Those are all in Si, SiGe, SiC or SiO₂, and no other material's, passivant's or step's energy was checked. On SiO₂ on Si(001) (model 3): The disorder of so small a cell leaves a built-in field of about 0.5 V/nm in the film, in HSE06, which shifts its levels with depth."}, {"for": ["25%: a dangling bond on Si, backed by two Si and one O, with Si₀.₇₅Ge₀.₂₅"], "about": "Plane-wave PAW DFT, with waves that fade out about a cutoff of 510 eV and end at 561, the one k-point (¼, ¼, ¼) and 0.01 eV of Gaussian smearing. A learned potential proposed each route, and r²SCAN and HSE06 each relaxed its ends and its elastic band, unless a member's note says otherwise. The other hybrids are single points on HSE06's path, and the other functionals on r²SCAN's. Each member has its own lowest route, so the partner atoms can differ, as well as what the series changes. A route has a start and an end. Each is this route's own local minimum, with the reactants or the products side by side, and their lowest form can lie well under it. Against 10 measured activation energies of H₂'s reaction with dangling bonds and of the H's loss, with zero-point terms, HSE06 was 0.35 eV off on average (16% of their size). That missed our marks, but beat predicting no change between like cases. The others' mean misses were: HISS 0.36 eV (17%), r²SCAN 0.39 eV (18%). At the Si and Ge of a channel, its barriers counted from H₂ in the gas were on average 0.33 eV too low (21%), and its energies to free an H atom 0.48 eV too high (18%). Some of the measured barriers count from H₂ dissolved in the oxide, which could move that first error by 0.1 eV (6%) either way. Those are all in Si, SiGe, SiC or SiO₂, and no other material's, passivant's or step's energy was checked. On SiO₂ on strained Si₀.₇₅Ge₀.₂₅(001): The disorder of so small a cell leaves a built-in field of about 0.5 V/nm in the film, in HSE06, which shifts its levels with depth. The alloy's order has two planes of pure Si and two of half Ge in turn, which a trend with depth will follow. The three planes beside interface 2 have no Ge."}, {"for": ["50%: a dangling bond on Si, backed by one Ge, one O and one Si, with Si₀.₅Ge₀.₅"], "about": "Plane-wave PAW DFT, with waves that fade out about a cutoff of 510 eV and end at 561, the one k-point (¼, ¼, ¼) and 0.01 eV of Gaussian smearing. A learned potential proposed each route, and r²SCAN and HSE06 each relaxed its ends and its elastic band, unless a member's note says otherwise. The other hybrids are single points on HSE06's path, and the other functionals on r²SCAN's. Each member has its own lowest route, so the partner atoms can differ, as well as what the series changes. A route has a start and an end. Each is this route's own local minimum, with the reactants or the products side by side, and their lowest form can lie well under it. Against 10 measured activation energies of H₂'s reaction with dangling bonds and of the H's loss, with zero-point terms, HSE06 was 0.35 eV off on average (16% of their size). That missed our marks, but beat predicting no change between like cases. The others' mean misses were: HISS 0.36 eV (17%), r²SCAN 0.39 eV (18%). At the Si and Ge of a channel, its barriers counted from H₂ in the gas were on average 0.33 eV too low (21%), and its energies to free an H atom 0.48 eV too high (18%). Some of the measured barriers count from H₂ dissolved in the oxide, which could move that first error by 0.1 eV (6%) either way. Those are all in Si, SiGe, SiC or SiO₂, and no other material's, passivant's or step's energy was checked. On SiO₂ on strained Si₀.₅Ge₀.₅(001): The disorder of so small a cell leaves a built-in field of about 0.5 V/nm in the film, in HSE06, which shifts its levels with depth."}], "members": [{"member": "0%: a dangling bond on Si, backed by two Si and one O, with Si", "note": "In r²SCAN another route's end, with the products placed otherwise, lies 0.20 eV under this one's, so the barrier from there is that much higher.", "HSE06": 2.24, "HISS": 2.39, "r²SCAN": 2.2, "r²SCAN+rVV10": 2.1, "RPBE": 2.44}, {"member": "25%: a dangling bond on Si, backed by two Si and one O, with Si₀.₇₅Ge₀.₂₅", "note": "In r²SCAN another route's end, with the products placed otherwise, lies 0.21 eV under this one's, so the barrier from there is that much higher.", "HSE06": 2.24, "HISS": 2.39, "r²SCAN": 2.2, "r²SCAN+rVV10": 2.1, "RPBE": 2.44}, {"member": "50%: a dangling bond on Si, backed by one Ge, one O and one Si, with Si₀.₅Ge₀.₅", "note": "In r²SCAN another route's start, with the reactants placed otherwise, lies 0.37 eV under this one's, so the barrier from there is that much higher. In r²SCAN another route's end, with the products placed otherwise, lies 0.20 eV under this one's, so the barrier from there is that much higher.", "HSE06": 2.29, "HISS": 2.44, "r²SCAN": 2.24, "r²SCAN+rVV10": 2.14, "RPBE": 2.5}], "agreement": {"margin": 0.05, "all methods": {"on_each_member's_sign": {"agree": 3, "disagree": 0}, "on_each_pair's_order": {"agree": 0, "disagree": 0, "too_close_to_tell": 3}}, "HISS against HSE06": {"on_each_member's_sign": {"agree": 3, "disagree": 0}, "on_each_pair's_order": {"agree": 0, "disagree": 0, "too_close_to_tell": 3}, "mean_difference": 0.15, "mean_absolute_difference_as_percent_of_the_mean_size": 6.6, "mean_absolute_difference_in_changes_between_members_as_percent_of_their_mean_size": null}, "r²SCAN against HSE06": {"on_each_member's_sign": {"agree": 3, "disagree": 0}, "on_each_pair's_order": {"agree": 0, "disagree": 0, "too_close_to_tell": 3}, "mean_difference": -0.0433, "mean_absolute_difference_as_percent_of_the_mean_size": 1.9, "mean_absolute_difference_in_changes_between_members_as_percent_of_their_mean_size": null}, "r²SCAN+rVV10 against HSE06": {"on_each_member's_sign": {"agree": 3, "disagree": 0}, "on_each_pair's_order": {"agree": 0, "disagree": 0, "too_close_to_tell": 3}, "mean_difference": -0.143, "mean_absolute_difference_as_percent_of_the_mean_size": 6.4, "mean_absolute_difference_in_changes_between_members_as_percent_of_their_mean_size": null}, "RPBE against HSE06": {"on_each_member's_sign": {"agree": 3, "disagree": 0}, "on_each_pair's_order": {"agree": 0, "disagree": 0, "too_close_to_tell": 3}, "mean_difference": 0.203, "mean_absolute_difference_as_percent_of_the_mean_size": 9.0, "mean_absolute_difference_in_changes_between_members_as_percent_of_their_mean_size": null}}}]}